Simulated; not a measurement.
{"formula": "Ca2LaSbO6", "space_group": "Pc", "property": "spin–orbit splittings at the band edges", "method": {"name": "r²SCAN with spin–orbit coupling", "program": "dft", "known_error": "In our tests on 11 semiconductors with no atom heavier than tellurium, r²SCAN's split-off energies were typically 5% under the measured ones (in Carrier and Wei, arXiv:cond-mat/0403409), while its gaps are usually too narrow, and its spin splittings have had only one test against measurement (Sakano et al., arXiv:1205.3005)."}, "notes": ["The bands, and so the gap, were made self-consistent with spin–orbit coupling, with no atom moved.", "Coordinates of k are in the reciprocal axes of the conventional cell.", "The remaining notes are on the crystal's structure and ground state.", "The gap in r²SCAN is typically 20 to 30% too narrow, by our tests."], "values": {"r²SCAN_gap_without_the_coupling_eV": 4.68, "r²SCAN_gap_with_the_coupling_eV": 4.68, "valence_top_at": "near k = (0.08, 0.5, 0.17)", "conduction_bottom_at": "Γ", "valence_spin_splitting_meV": 3, "conduction_spin_splitting_meV": 0, "conduction_spin_splitting_coefficient_α_eV_Å": "under 0.05"}, "structure": {"cell": {"a": 5.67, "b": 5.891, "c": 9.947, "beta": 124.74}, "sites": [["Ca", "2a", 0, 0.1965, 0], ["Ca", "2a", 0.2312, 0.2475, 0.7476], ["La", "2a", 0.4639, 0.3012, 0.4945], ["Sb", "2a", 0.7293, 0.249, 0.2456], ["O", "2a", 0.0651, 0.0664, 0.2983], ["O", "2a", 0.3927, 0.4312, 0.1938], ["O", "2a", 0.4859, 0.0288, 0.6801], ["O", "2a", 0.6156, 0.2963, 0.0171], ["O", "2a", 0.8511, 0.1983, 0.4758], ["O", "2a", 0.9708, 0.4693, 0.8123]], "relaxed_in": "r²SCAN", "starting_structure": "a calculated one from the Alexandria database"}, "ground_state": {"method": "r²SCAN", "program": "dft", "energy_above_hull_meV_per_atom": 0, "magnetic_order": "none"}, "notes_on_the_results": {"notes": ["Without the coupling, neither edge is a threefold level that lies clear of the other bands, so no split-off energy is given.", "Spins at the valence edge: the band's two branches lie 3.0 meV apart. The edge is a valley away from the k-points at which time reversal makes them meet, so it has no linear coefficient. Of such points the band comes nearest to the edge at the zone-boundary point k = (0, 0.5, 0), 15 meV lower, near which its branches part by 2αk, with α of 0.06 eV Å along [0 1 0] and next to nothing across it.", "Spins at the conduction edge: the band's two branches lie within 1 meV of each other. Near Γ they have no splitting that is linear in k, or one with a coefficient under 0.05 eV Å. The fit gives about 0.011, which is too small to be resolved here."]}, "run_times": {"this_property": ["r²SCAN+SOC single point with band energies (20 atoms, 36 k-points, with a search for the band edges over many further k-points): 88 s on 16 vCPUs (AMD EPYC)."]}}